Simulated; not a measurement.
{"formula": "Mg3Ga2S6", "space_group": "R3", "property": "surface energy and band edges", "of": {"face": "(1 0 -1 1)", "terminations": ["half a plane of S, with Ga at 0.69 Å beneath it as cut", "half a plane of S, with Mg at 0.31 Å and S at 0.95 Å beneath it as cut"]}, "method": {"name": "r²SCAN on a slab, with HSE06 for the band edges that are marked so", "program": "dft", "known_error": "We haven't tested such a face's values against measurement."}, "notes": ["The surface stress is rough: in our test on one face of a metal, it went from 0.8 to 1.9 N/m with the mesh and the thickness.", "The cut leaves half of one plane on each side, and a face that ends in a whole plane can have very different values.", "The cut breaks 5.6 Mg–S (2.46 to 2.48 Å) and 3.3 Ga–S (2.30 Å) bonds per nm², for the two new faces together.", "The slab's two sides differ, so its energy and stress are their means, and any pair of numbers is in the order of the terminations.", "The slab is bare and stoichiometric. A learned potential (PET-OMat) chose its cut and starting positions, from which r²SCAN relaxed it, with its middle held. A reconstruction may have been missed.", "The remaining notes are on the crystal's structure and ground state.", "The gap in r²SCAN is typically 20 to 30% too narrow, by our tests."], "caution": "Some of these results are doubtful; see the notes after them.", "structure": {"cell": {"a": 6.847, "c": 18.776}, "sites": [["Mg", "9b", 0.0048, 0.3163, 0], ["Ga", "3a", 0, 0, 0.1697], ["Ga", "3a", 0, 0, 0.5062], ["S", "3a", 0, 0, 0.2916], ["S", "3a", 0, 0, 0.6289], ["S", "3a", 0, 0, 0.9505], ["S", "9b", 0.0366, 0.3352, 0.1314]], "relaxed_in": "r²SCAN", "starting_structure": "a calculated one, made by putting other elements into a structure from the Materials Project or the Crystallography Open Database and relaxing it with the learned potential PET-OMat", "slab": {"atoms": 66, "thickness_A": 17.0, "surface_cell": {"a": 7.4, "b": 12.19, "gamma": 95.0}}}, "values": {"mean_surface_energy_J_per_m2": 0.69, "ionisation_energy_eV": null, "electron_affinity_eV": null, "mean_tensile_surface_stress_averaged_over_directions_N_per_m": -0.1, "outer_atoms_move_out_from_slab_middle_A": [{"S": 0.06}, {"S": 0.1}]}, "ground_state": {"method": "r²SCAN", "program": "dft", "energy_above_hull_meV_per_atom": 54, "magnetic_order": "none"}, "notes_on_the_results": {"notes": ["Once relaxed, the slab seems to have an electric field inside, which tilts its levels from one face to the other. So its levels are unreliable, and aren't given as values.", "Relaxing forms new Mg–S bonds of 2.39 Å in place of severed ones.", "It moves Ga atoms by up to 2.6 Å, so the values are of a face that has rearranged, and may no longer end as it was cut.", "The slab has next to no gap, because its faces have states of their own or charge passes between them. Moments or a larger reconstruction could open a gap and lower the energy.", "Another cut of this face gives 0.6 J/m², as the mean of its two sides."]}, "run_times": {"this_property": ["The learned potential PET-OMat, first guess at the structure, which DFT may not use (11 atoms): 16 s on 4 vCPUs (AMD EPYC).", "The learned potential PET-OMat, screening and relaxations of candidate slabs, 4 runs (at most 128 atoms): from 58 s (1 face) to 7.3 min (14 faces) on 16 vCPUs, summing to 11 min.", "r²SCAN single point, 19 runs: from 11 s (55 atoms, 6 k-points, cell with vacuum) to 6.6 min (66 atoms, 40 k-points, cell with vacuum) on 16 vCPUs, summing to 25 min.", "r²SCAN single point, 5 runs: from 26 s (11 atoms, 45 k-points) to 2.3 min (33 atoms, 4 k-points, cell with vacuum) on 4 vCPUs (Intel Xeon), summing to 5.7 min.", "r²SCAN relaxation in a fixed cell, 7 runs (cell with vacuum): from 21 s (55 atoms, 6 k-points, 6 steps) to 2.2 min (66 atoms, 6 k-points, 6 steps) on 16 vCPUs, summing to 9.3 min.", "r²SCAN single point with band energies, 3 runs (bands at 17 k-points, cell with vacuum): from 69 s (55 atoms, 6 k-points) to 5.4 min (66 atoms, 40 k-points) on 16 vCPUs (Intel Xeon), summing to 9.3 min.", "r²SCAN single point with band energies, 2 runs (11 atoms, bands at 1 k-point): 12 s (3×3×3 k-mesh) and 15 s (50 k-points) on 4 vCPUs (Intel Xeon).", "HSE06 single point with band energies (11 atoms, 50 k-points, bands at 1 k-point): 11 s on 16 vCPUs (AMD EPYC).", "HSE06 single point, 3 runs (cell with vacuum): from 71 s (33 atoms, 4 k-points) to 4.3 min (44 atoms, 6 k-points) on 16 vCPUs (Intel Xeon), summing to 6.8 min.", "Together these used 17 vCPU-hours.", "These runs were for 5 cuts of its faces together."]}}